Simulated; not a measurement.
{"formula": "AgAl5Se8", "space_group": "P-42m", "property": "piezoelectric response", "method": {"name": "r²SCAN+rVV10, from the Berry phases and stresses of strained cells, the Born charges and the vibrations at Γ, at 0 K, with the response to a field in r²SCAN", "program": "dft", "known_error": "In our tests of r²SCAN on three crystals like wurtzite, d₃₃ was 2 to 20% from the measured one, and a soft crystal's coefficients, or those whose electrons' and atoms' parts largely cancel, can be much further off."}, "notes": ["The coefficients are the independent ones of one domain, in Voigt's notation, with x along a and y in the plane of a and b. e is for a held strain, and d for a free crystal. Both change sign in the inverted crystal.", "The remaining notes are on the crystal's structure and ground state.", "r²SCAN+rVV10 puts Cu's and Ag's filled d levels too high, so such a compound's gap is typically 0.6 to 1.1 eV too narrow, and can close."], "caution": "Some of these results are doubtful; see the notes after them.", "values": {"largest_longitudinal_e_C_per_m2": 0.13, "largest_longitudinal_d_pC_per_N": 2.7, "largest_shear_d_pC_per_N": 5.0, "size_of_hydrostatic_d_pC_per_N": 0.0, "largest_longitudinal_g_mV_m_per_N": 37.4, "largest_thickness_coupling_k2_percent": 0.4, "largest_shear_thickness_coupling_k2_percent": 0.9, "largest_clamped_film_e31f_C_per_m2": 0.18, "largest_harvesting_figure_GPa": 0.46, "e_C_per_m2": {"e14": -0.09, "e36": -0.18}, "d_pC_per_N": {"d14": -5.0, "d36": -4.1}, "elastic_constants_GPa": {"C11": 68.0, "C12": 44.4, "C13": 27.9, "C33": 49.8, "C44": 17.4, "C66": 42.4}}, "structure": {"cell": {"a": 5.447, "c": 11.552}, "sites": [["Ag", "1a", 0, 0, 0], ["Al", "1b", 0.5, 0.5, 0.5], ["Al", "4m", 0, 0.5, 0.2562], ["Se", "4n", 0.2362, 0.2362, 0.3885], ["Se", "4n", 0.2689, 0.2689, 0.8611]], "relaxed_in": "r²SCAN+rVV10", "starting_structure": "a calculated one, made by putting other elements into a structure from the Materials Project or the Crystallography Open Database and relaxing it with the learned potential PET-OMat"}, "ground_state": {"method": "r²SCAN+rVV10", "program": "dft", "energy_above_hull_meV_per_atom": 14, "magnetic_order": "none"}, "notes_on_the_results": {"notes": ["The longitudinal e is largest in size along (x, y, z) = (0.58, 0.58, 0.58), at −0.13 C/m². Of that, +0.56 comes from the electrons with the atoms held, and −0.69 from the atoms' shifts.", "A plate's most nearly longitudinal thickness vibration has a coupling k² of up to 0.4%, with the plate's normal along (x, y, z) = (0.51, 0.51, 0.69). Along it, the static permittivity with the cell held is 8.0, and the stiffness against stretching is 70 GPa. A shear thickness vibration's k² is up to 0.9%, with the normal along (x, y, z) = (0.62, 0.00, 0.79). Its motion is along (x, y, z) = (0.00, 1.00, 0.00), with an e of 0.13 C/m² in size and a stiffness at zero field of 26.9 GPa. The static permittivity along that normal is 7.9.", "In a film that its substrate holds in the plane, the transverse coefficient e₃₁,f, which is the charge on its faces for a stretch in the plane, is up to 0.18 C/m² in size, with the film's normal along c. With that normal, e₃₁,f is −0.18 C/m² for a stretch along (x, y, z) = (0.71, 0.71, 0.00), against +0.18 for one across that. Of the −0.18, +0.43 comes from the electrons with the atoms held, and −0.61 from the atoms' shifts. The harvesting figure e₃₁,f²/ε is up to 0.46 GPa, with the normal along c, where the film's relative permittivity is 7.7.", "In size, the largest longitudinal d is 2.7 pC/N, along (x, y, z) = (0.58, 0.58, 0.58). The largest voltage coefficient g of a plate with electrodes on its faces, which is d over the free crystal's permittivity, both along its normal, is 37.4 mV m/N, along (x, y, z) = (0.57, 0.57, 0.59). The largest shear coefficient of any cut is 5.0 pC/N in size, with the field along a, and the shear in the plane normal to the field. The crystal isn't polar, so an equal pressure on all sides gives no polarisation.", "The electrons' and the atoms' parts largely cancel, so e and the figures that follow from it are rough."]}, "run_times": {"this_property": ["r²SCAN+rVV10 finite-difference Γ-point phonons with their ground state (14 atoms, 75 k-points): 98 s on 16 vCPUs (AMD EPYC).", "r²SCAN DFPT permittivity and Born charges with their ground state (14 atoms, 75 k-points, further k-points of its own for the field's response): 28 s on 16 vCPUs (AMD EPYC).", "r²SCAN+rVV10 single point with Berry-phase polarisation, 5 runs (14 atoms, 75 k-points): 27 to 41 s each on 4 vCPUs (AMD EPYC), summing to 2.8 min.", "Together these used 45 vCPU-minutes."]}}